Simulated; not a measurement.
{"formula": "C4H8N2O3", "space_group": "P2_1/c", "property": "vacancy", "of": {"defect": "O vacancy", "site": ["O", "4e", 0.0203, 0.2002, 0.7502], "charge": 0}, "method": {"name": "r²SCAN+rVV10 supercell, relaxed in a fixed cell", "program": "dft", "known_error": "In 25 pure metals the vacancy's energy was 0.3 eV from the measured one on average and up to 1.1 eV off, and O's in twelve oxides 0.8 eV and up to 1.9; no alloy or metallic compound was checked, and of magnetic compounds only two oxides, whose O vacancies were 0.3 and 0.9 eV too high."}, "notes": ["It is in a supercell of 136 atoms that repeats every 9.5 Å.", "In the compound the chemical potential of O is at most its element's, and wherever it is lower, the vacancy costs less by as much.", "Only the neutral defect was calculated, though in a crystal with a gap a charged one may cost less.", "An element's sites are numbered in the order in which the structure lists them.", "The remaining notes are on the crystal's structure and ground state.", "In a crystal of molecules, the gap in r²SCAN+rVV10 was typically 35 to 45% narrower than by G₀W₀ in our tests."], "caution": "The crystal's structure or ground state is in some doubt; see the notes after the results.", "structure": {"cell": {"a": 7.758, "b": 9.462, "c": 7.675, "beta": 104.43}, "sites": [["C", "4e", 0.0144, 0.1692, 0.2617], ["C", "4e", 0.1561, 0.092, 0.4003], ["C", "4e", 0.2639, 0.6576, 0.4652], ["C", "4e", 0.3621, 0.5556, 0.609], ["H", "4e", 0.1101, 0.016, 0.8351], ["H", "4e", 0.1188, 0.097, 0.5284], ["H", "4e", 0.1697, 0.5179, 0.8639], ["H", "4e", 0.2146, 0.7455, 0.5313], ["H", "4e", 0.3124, 0.227, 0.9417], ["H", "4e", 0.3721, 0.1493, 0.3073], ["H", "4e", 0.3596, 0.7012, 0.3958], ["H", "4e", 0.4173, 0.1293, 0.5376], ["O", "4e", 0.0203, 0.2002, 0.7502], ["O", "4e", 0.3277, 0.0743, 0.0885], ["O", "4e", 0.4715, 0.6105, 0.7397], ["N", "4e", 0.1172, 0.5916, 0.337], ["N", "4e", 0.3276, 0.1659, 0.4228]], "relaxed_in": "r²SCAN+rVV10", "starting_structure": "a measured one from the Crystallography Open Database"}, "values": {"formation_energy_with_its_atom_put_in_its_element_eV": 4.53, "the_same_with_no_atom_moved_eV": 4.69, "element_as": "O₂ molecules", "change_of_net_moment_muB": 0.0}, "ground_state": {"method": "r²SCAN+rVV10", "program": "dft", "energy_above_hull_meV_per_atom": 118, "magnetic_order": "none"}, "notes_on_the_results": {"notes": ["Of the sites that DFT relaxed, the cheapest is O1.", "Relaxing moves the nearest atom, C, by 0.20 Å inwards.", "The crystal's gap in r²SCAN+rVV10 is 4.83 eV, and the vacancy leaves 2.0 electrons in it, about 0.8 eV above the valence band. Its empty levels lie down to about 0.3 eV under the conduction band.", "A learned potential (PET-OMat) gave DFT its first guesses, and found no other low minimum by pushing the atoms around this vacancy. Also relaxed: O2, 0.54 eV higher (its largest move is H's 0.33 Å and its highest filled level lies about 2.2 eV above the valence band); O3, 0.60 eV higher (its largest move is H's 0.23 Å and its highest filled level lies about 2.4 eV above the valence band).", "The remaining notes are on the crystal's structure and ground state.", "Its volume ends 6% smaller than in the measured structure from which it began. The calculation leaves out thermal and zero-point expansion.", "Another structure of this formula, a measured one (COD 2215317) in space group P2_1, made of separate C₄H₈O₃N₂ molecules whose atoms are bonded differently, lies 24 meV per atom below the crystal."]}, "run_times": {"this_property": ["The learned potential PET-OMat, relaxations of a supercell with a vacancy (135 atoms, 3 defect positions): 8.3 min on 16 vCPUs (AMD EPYC).", "r²SCAN+rVV10 relaxation in a fixed cell, 5 runs (4 k-points): from 2.3 min (136 atoms, 4 steps) to 14 min (135 atoms, 10 steps) on 16 vCPUs, summing to 35 min.", "r²SCAN+rVV10 single point, 15 runs: from 8 s (68 atoms, 8 k-points) to 3.1 min (135 atoms, 4 k-points, spin-polarised) on 16 vCPUs, summing to 20 min.", "Together these used 17 vCPU-hours.", "Its runs, timed or not, include those on the perfect crystal, but not any shared ones behind its element's energy."]}}